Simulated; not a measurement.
{"title": "Selective deposition: Mo(CO)₆ [hexacarbonylmolybdenum] on a layer of the inhibitor SiPh(OMe)₃ [trimethoxy(phenyl)silane] on bare TiN(100)", "layer": {"each_molecule_binds_by": "SiPh(OMe)₃ → SiC₈H₁₁O₂* + CH₃O*", "molecules_in_the_full_cell": 2, "molecules_per_nm2": 1.1, "note": "The layer is taken as given here, whether or not it would form and last at a process's temperature."}, "notation": "A star marks what is bound to the surface, and an inhibitor's group is written as its formula in square brackets.", "series": [{"series": "Selective deposition: Mo(CO)₆ [hexacarbonylmolybdenum] on a layer of SiPh(OMe)₃ [trimethoxy(phenyl)silane] on each surface", "what_changes": "the surface"}, {"series": "Selective deposition: each precursor on a layer of SiPh(OMe)₃ [trimethoxy(phenyl)silane] on bare TiN(100)", "what_changes": "the precursor"}, {"series": "Selective deposition: Mo(CO)₆ [hexacarbonylmolybdenum] on a layer of each inhibitor on bare TiN(100)", "what_changes": "the inhibitor"}], "method": {"slab": "The slab was cut from the bulk crystal, with 4 atomic layers. The lowest 2 are held at the bulk's places. Its pattern was then repeated in a wider cell. Learned potentials proposed the layer's packing. For this record DFT relaxed all but the 80 held atoms of the slab's 214 (Ti₈₀Si₂C₁₈H₂₈N₈₀O₆), in a periodic cell of 13.36 by 13.36 Å at 90° (1.78 nm²) that is 27.5 Å high. Those atoms and that height are the full layer's.", "dft": "Plane-wave PAW DFT, with a cutoff of 540 eV (around which the plane waves fade out), a 2×2 mesh of k-points shifted from Γ by 0.5 and 0.5 of a step, Gaussian smearing of 0.2 eV and a dipole correction. Each gas is one molecule in a box, at the same cutoff. Structures were converged on r²SCAN+rVV10's own forces, to 0.05 eV/Å, or at worst 0.1, unless a doubt says otherwise, by our optimiser, in which a learned potential only chooses the next point. Each energy is then a single point with a search for lower electronic states, magnetic ones included. The values in optB88-vdW and rev-vdW-DF2 are such single points on r²SCAN+rVV10's structures, and not those methods' own minima or saddles.", "search": "The structures were proposed by the potential PET-MAD (PET-MAD-S 1.6, learned from r²SCAN without spin), with D3(BJ) added. For binding, the whole precursor was dropped on the layer from up to 26 starts, and the lowest were briefly annealed with the layer. A reaction's own start counts as bound too, unless the potential's way in to it has a hump that would hinder it. A lower start behind such a hump is noted, or listed as a reaction if it binds by over 1.8 eV. Each search's energies count from the lowest, in DFT, of a few forms of the layer alone, among them any lower one that it had itself made. These reactions were searched, unless a note says otherwise: the sort that is fastest on the clean face and up to two others, at the roomiest places that the layer leaves, and the likeliest of a few sorts of attack on the inhibitor. For each, the precursor was lowered into the layer from up to 26 starts, held with its bonds half made, and annealed. The lowest structures were climbed to saddles, or scanned along those bonds. Where the top was low, the precursor was also drawn back out by stages, to look for a higher point on its way in. DFT then converged the best path's top and its products, but didn't follow the path between them. A saddle has a negative curvature in DFT along the reacting bonds, and may have soft unstable motions besides. Where none was reached, the top is a structure that springs held, without the springs' energy, which can lie above or below the true saddle. Where the way in has a top too, the values are for the one whose free energy at 500 K is estimated to be higher, and each rate takes whichever is higher by its own method and temperature. A second learned potential also annealed some of the best structures, and its structure is used where DFT found that clearly lower. A lower pose or path, or another reaction altogether, may exist.", "states": "All of these are r²SCAN+rVV10's, unless a key names another method. An atom's number is its place in the cell, and a bonded neighbour is any atom within about 1.3 times the sum of the covalent radii, which at a saddle can be a mere contact. Energies count from the surface before the step, with any arriving gas far away. The dipole is the whole cell's, and is positive where its positive end is on top. The room above a site is the mean distance to the inhibitors' nearest heavy atom from points 1.5, 3 and 4.5 Å above it, each counted up to 6 Å. Positions are those of the precursor and the atoms that hold it, with the vacuum along +z.", "rates": "Rates are by transition-state theory, from each named method's energies on r²SCAN+rVV10's structures, with a value for each temperature. The spread is the range of the methods' logarithms. rev-vdW-DF2 and optB88-vdW are close kin, so their agreement shows little. Gases are ideal, with their translation, rigid rotation, symmetry number and spin. Estimated vibrations come from a rule of ours, which turns a gas's rigid motions into soft vibrations and is fitted to calculated ones, so their prefactors are only typical ones. On 919 calculated states, most of them outside that fit, it misses the free energy's thermal part by 12% on average (about 13-fold in a rate at 280 °C), and by far more with bulky ligands, so it's shifted to match a like calculated state where there is one. For a bulky precursor that is bonded or reacting on an insulator's layer, that shift instead comes from fits of ours to how tightly its structure is held, made on about 4,000 calculated states. With each face left out in turn, they miss those states' thermal part by 5% on average (about threefold in a rate at 250 °C). They're less sure in the most crowded states, and at a top that is no saddle. On a conductor's layer the same fits are used, and are less sure, since they were made on insulators. They're corrected there by half of their mean miss on the clean face, for that precursor or else for others. Every site is taken to cover 0.2 nm², to match the calculated one, to ignore its neighbours and to trap each molecule that strikes it while it's empty. Desorption follows from that by detailed balance. “At once” marks a constant over kT/h, about 10¹³ s⁻¹, where this theory fails and no spread is given. A reaction's rate is how fast an unreacted site is converted for good, if that were its only reaction. A product can fall back until its by-product leaves, or until a further step uses it up, which is assumed to take a second. Only the time that a site spends unreacted is counted, so a rate can exceed that step's. The rate includes the wait for a molecule, so it can't exceed the collisions, and methods that all reach that limit may still differ on the barrier. Tunnelling, other conformers and a weakly bound molecule's free gliding are left out, so the spread isn't the whole error. These are single steps on an ideal face, and not rates of growth."}, "known_errors": ["This method's transition states missed our check against measurements: r²SCAN+rVV10 put 18 of 19, mostly of small molecules on silicon and metals, lower against the gas than experiments do, and was off by 0.38 eV on average (76% of their mean size, or 3.7 decades in a rate at 250 °C), and rev-vdW-DF2 by 0.30 eV (59%). A second check judged r²SCAN+rVV10's mean errors by pass marks that we fixed beforehand. Its measurements are mostly of small molecules, and its desorptions mostly of weakly bound ones, near 200 K. The 55 free-energy barriers to desorption from metals were 22% off, mostly too high, which passes, but is no better than guessing one value for all (rev-vdW-DF2 was 30% off, mostly too low, and misses). Without Au and Ag r²SCAN+rVV10's error is 32%, which would miss. The 31 on bare oxides and graphite were 18% off, which passes (rev-vdW-DF2 was 29% off, and misses). The 20 prefactors of desorption were 1.5 decades off, mostly too high, which only just passes, but is no better than guessing one value for all. The 16 free-energy barriers to a first reaction on metals were 26% off, mostly too low, which misses (rev-vdW-DF2 was 26% off, mostly too low, and misses). The 14 free-energy barriers to a layer's decomposition on metals were 51% off, mostly too high, which misses, and is no better than guessing one value for all (rev-vdW-DF2 was 50% off, and misses). The worst was four times too high, in a perfect layer that left its fragments no free site, and 3 more layers gave no value. The 10 chances that a precursor reacts at a collision were 4.2 decades off, too high in 8, which misses, and is no better than guessing one value for all (rev-vdW-DF2 was 4.0 decades off, too high in 8, and misses). About half of those references are our estimates from the dose that saturates a face, whereas the calculation is for its best site. The 12 chances that H₂ or CH₄ reacts at a collision with a metal were 1.6 decades off, too high in 12, which passes (rev-vdW-DF2 was 1.0 decades off, too high in 10, and passes). The 43 full layers' densities were 27% off, which misses. On metals the outcome was right for 42 of 43 molecules that react on heating, and 18 of 27 that leave whole, which misses. Another 5 of its slowest cases hadn't ended. No rate was checked for a precursor of Mo, Ru or Hf, on a native oxide, or for any precursor on a layer.", "The layer is one packing in a small periodic cell, on an ideal slab, and a missing molecule repeats in every cell. A real layer has a range of gaps, and boundaries and dirt, and can spread aside to make room. A co-reactant can also change it, as by hydrolysing a silane's remaining ligands. So these numbers don't say whether a real film grows. No barrier in a layer has been checked against a measurement.", "Forty cases on layers were searched again, from another seed and with twice the effort. In r²SCAN+rVV10, 76 bound states moved by 0.06 eV on average (5% of the binding), and three were lower by 0.2 to 0.9 eV. 126 reactions' tops moved by 0.15 eV (13% of their mean distance from the gas's level): 12 were lower by 0.2 to 1.3 eV, and 14 higher by 0.2 to 1.0. So the fastest rate at 250 °C moved over a hundredfold on 17 of 75 faces. Both searches share their potentials and their rules for sites, and can miss the same path.", "Outside the rates, energies are electronic ones, extrapolated to no smearing, with no zero-point, thermal or entropy terms and no spin–orbit coupling. They hold for this slab and coverage, and the slab's size wasn't varied for this case.", "These are calculated steps on ideal slabs, and no forecast of whether or where a film grows, even where the methods agree. A rule that we built on such steps called 22 of 50 published cases of selective deposition rightly (44%), where always saying “no selectivity” gets 25."], "on_the_full_layer": {"the_layer_alone": {"room_above_the_roomiest_site_Å": 3.6, "work_function_eV": 2.24, "dipole_e_Å": 0.28}, "binding": {"value": {"quantity": "adsorption energy of the whole precursor, which is negative where it binds", "eV": {"r²SCAN+rVV10": -1.09, "optB88-vdW": -1.15, "rev-vdW-DF2": -0.8}, "agreement": "The slab's 3 methods with dispersion agree on the sign, and span 0.35 eV, or 32% of r²SCAN+rVV10's value."}, "held_by": "bonding of its O to the face's Ti", "shortest_distances_Å": {"its O to the face's Ti": 2.27}, "height_of_its_Mo_above_the_undisturbed_layer's_highest_heavy_atom_Å": 0.5, "bader_charge_of_the_bound_molecule_e": -0.6}, "reactions": [{"sort": "scission of its Mo–CO bond", "equation": "Mo(CO)₆ → Mo(CO)₅* + CO*"}, {"sort": "an attack at a lone pair of the inhibitor's O", "equation": "[CH₃O]* + Mo(CO)₆ → [CH₃O]Mo(CO)₅* + CO"}], "not_searched": ["The clean face's reaction Mo(CO)₆ → MoC₆O₆*, with new covalent bonds wasn't searched here."], "rates": {"celsius": [150, 250, 350], "gas_pressure_Pa": 10, "log10_collisions_with_a_site_per_second": [4.2, 4.2, 4.1], "the_whole_molecule": {"vibrations": "estimated", "entropy_of_adsorption_J_per_mol_K_at_250_C_and_1_bar": -188, "desorption": {"log10_prefactor_per_second_at_250_C": 17.8, "arrhenius_activation_energy_eV_at_250_C": {"r²SCAN+rVV10": 1.0, "rev-vdW-DF2": 0.72, "optB88-vdW": 1.07}, "log10_rate_constant_per_second": {"r²SCAN+rVV10": [5.8, 8.1, 9.6], "rev-vdW-DF2": [9.2, 10.9, 12.0], "optB88-vdW": [5.0, 7.5, 9.1], "spread": [4.2, 3.4, 2.9]}}, "log10_share_of_sites_taken_if_it_did_not_react": {"r²SCAN+rVV10": [-1.6, -3.9, -5.5], "rev-vdW-DF2": [-5.0, -6.7, -7.9], "optB88-vdW": [-0.9, -3.3, -5.0], "spread": [4.1, 3.4, 2.9]}}, "reactions": [{"equation": "Mo(CO)₆ → Mo(CO)₅* + CO*"}, {"equation": "[CH₃O]* + Mo(CO)₆ → [CH₃O]Mo(CO)₅* + CO, where the inhibitor's group is in square brackets", "vibrations": "estimated", "over_its_transition_state_from_the_bound_molecule": {"log10_prefactor_per_second_at_250_C": 12.0, "log10_rate_constant_per_second": {"r²SCAN+rVV10": [-6.4, -2.9, -0.5], "rev-vdW-DF2": [-7.4, -3.7, -1.2], "optB88-vdW": [-7.4, -3.7, -1.2], "spread": [1.0, 0.8, 0.7]}}, "log10_rate_per_site_per_second_if_it_were_the_only_reaction": {"r²SCAN+rVV10": [-8.0, -6.9, -6.1], "rev-vdW-DF2": [-12.4, -10.4, -9.1], "optB88-vdW": [-8.3, -7.1, -6.2], "spread": [4.4, 3.5, 3.0]}}]}}, "on_the_layer_with_one_molecule_missing": {"the_layer_alone": {"room_above_the_roomiest_site_Å": 6.0, "work_function_eV": 2.41, "dipole_e_Å": 0.13}, "binding": {"doubts": ["Some of these results are doubtful; see the notes after them."], "value": {"quantity": "adsorption energy of the whole precursor, which is negative where it binds", "eV": {"r²SCAN+rVV10": -1.98, "optB88-vdW": -1.74, "rev-vdW-DF2": -1.44}, "agreement": "The slab's 3 methods with dispersion agree on the sign, and span 0.54 eV, or 27% of r²SCAN+rVV10's value."}, "held_by": "bonding of its C to the face's Ti and bonding of its O to the face's Ti", "shortest_distances_Å": {"its O to the face's Ti": 2.12, "its C to the face's Ti": 2.11}, "height_of_its_Mo_above_the_undisturbed_layer's_highest_heavy_atom_Å": 0.3, "bader_charge_of_the_bound_molecule_e": -1.47, "notes": ["optB88-vdW's values are less sure, since the program warned of the bound precursor (density in vacuum).", "rev-vdW-DF2's values are less sure, since the program warned of the bound precursor (density in vacuum)."], "notes_on_the_results": {"doubts": ["The program warned of the electronic state or energy of the bound precursor (density in vacuum)."]}}, "reactions": [{"sort": "scission of its Mo–CO bond", "equation": "Mo(CO)₆ → Mo(CO)₅* + CO*"}], "not_searched": ["No further reaction was searched, since in the learned potential the precursor reacts freely with the face itself."], "rates": {"celsius": [150, 250, 350], "gas_pressure_Pa": 10, "log10_collisions_with_a_site_per_second": [4.2, 4.2, 4.1], "the_whole_molecule": {"vibrations": "estimated", "entropy_of_adsorption_J_per_mol_K_at_250_C_and_1_bar": -206, "desorption": {"log10_prefactor_per_second_at_250_C": 18.7, "arrhenius_activation_energy_eV_at_250_C": {"r²SCAN+rVV10": 1.89, "rev-vdW-DF2": 1.35, "optB88-vdW": 1.65}, "log10_rate_constant_per_second": {"r²SCAN+rVV10": [-3.9, 0.5, 3.4], "rev-vdW-DF2": [2.6, 5.7, 7.8], "optB88-vdW": [-1.0, 2.7, 5.3], "spread": [6.5, 5.2, 4.4]}}, "log10_share_of_sites_taken_if_it_did_not_react": {"r²SCAN+rVV10": [0.0, 0.0, -0.1], "rev-vdW-DF2": [0.0, -1.5, -3.6], "optB88-vdW": [0.0, 0.0, -1.2], "spread": [0.0, 1.5, 3.5]}}, "reactions": [{"equation": "Mo(CO)₆ → Mo(CO)₅* + CO*"}]}}, "run_times": ["annealing of the layer with the learned potential PET-MAD and D3(BJ), 2 runs (187 to 214 atoms): 453 to 1,342 s each on 16 vCPUs (AMD EPYC).", "search for the precursor's poses on the layer with the learned potential PET-MAD and D3(BJ), 2 runs (200 to 227 atoms): 1,067 to 1,122 s each on 16 vCPUs (AMD EPYC).", "search for the precursor's reaction in the layer with the learned potential PET-MAD and D3(BJ), 3 runs (200 to 227 atoms): 3,237 to 3,793 s each on 16 vCPUs (AMD EPYC).", "r²SCAN+rVV10 relaxation of a molecule in the DFT code, with the learned potential PET-MAD choosing the steps, 2 runs (2 to 13 atoms): 14 to 85 s each on 8 vCPUs (AMD EPYC).", "r²SCAN+rVV10 single point of a molecule in the DFT code, with a search for lower electronic states, 2 runs (2 to 13 atoms): 18 to 46 s each on 8 vCPUs (AMD EPYC).", "r²SCAN+rVV10 relaxation, with the learned potential PET-MAD choosing the steps, 17 runs (187 to 227 atoms): 151 to 2,276 s each on 16 vCPUs (AMD EPYC, Intel Xeon).", "anneals by molecular dynamics, and relaxations with a learned potential, and not DFT, 7 runs (200 to 227 atoms): 71 to 215 s each on one shared H100.", "r²SCAN+rVV10 single point, with a search for lower electronic states, 11 runs (187 to 227 atoms): 1,169 to 10,052 s each on 16 vCPUs (AMD EPYC, Intel Xeon).", "r²SCAN+rVV10 search for a saddle in the DFT code, with the learned potential PET-MAD choosing the steps, 5 runs (200 to 227 atoms): 2,602 to 6,140 s each on 16 vCPUs (AMD EPYC, Intel Xeon).", "a run of the DFT code that needed more memory (227 atoms): 2,538 s on 16 vCPUs (Intel Xeon).", "r²SCAN+rVV10 single point, with a search for lower electronic states (227 atoms): 793 s on 32 vCPUs (AMD EPYC).", "rev-vdW-DF2 single point, with a search for lower electronic states, 10 runs (187 to 227 atoms): 322 to 1,475 s each on 16 vCPUs (AMD EPYC, Intel Xeon).", "optB88-vdW single point, with a search for lower electronic states, 10 runs (187 to 227 atoms): 571 to 2,132 s each on 16 vCPUs (AMD EPYC, Intel Xeon).", "rev-vdW-DF2 single point of a molecule in the DFT code, with a search for lower electronic states, 2 runs (2 to 13 atoms): 12 to 25 s each on 8 vCPUs (AMD EPYC).", "optB88-vdW single point of a molecule in the DFT code, with a search for lower electronic states, 2 runs (2 to 13 atoms): 10 to 25 s each on 8 vCPUs (AMD EPYC).", "rev-vdW-DF2 single point, with a search for lower electronic states (227 atoms): 288 s on 32 vCPUs (AMD EPYC).", "optB88-vdW single point, with a search for lower electronic states (227 atoms): 357 s on 32 vCPUs (AMD EPYC)."]}